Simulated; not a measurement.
{"formula": "K2TlCu2Cl6", "space_group": "P-1", "property": "magnetic ground state among collinear orders", "method": {"name": "r²SCAN+rVV10", "program": "dft", "known_error": "On oxides and halides that come out as metals without a U in our tests, it told rightly whether a magnet has a net moment or is an antiferromagnet in 25 of 44, and gave moments to 32 of 38 that have no magnetic order. Its competing phases and elements may have used any of our builds. Put on one zero, their energies agreed within 0.13 meV per atom in nine of ten, but about one magnetic run in fifty ended in another state."}, "notes": ["The moments are spins alone, and a site's is that within a sphere whose radius is about 0.4 of its atom's shortest bond.", "A label such as Cu1 counts that element's sites, in the structure's order.", "The values with spin–orbit coupling rest on a further run, with no atom moved and the spins started along c. All the others leave it out.", "r²SCAN binds monovalent Cu in halides too weakly against divalent Cu and the metal, by 0.3 to 0.5 eV for each Cu atom in our tests against measurement. So it makes the real CuCl, CuBr and CuI unstable, and halides with less Cu too stable.", "Without a U, r²SCAN+rVV10 can turn an insulating oxide or halide with moments into a metal.", "r²SCAN+rVV10 can give a metal moments that are too large, or that the real one lacks, and can choose the wrong order."], "caution": "Some of these results are doubtful; see the notes after them.", "values": {"magnetic_order": "ferromagnetic", "kind_of_order_is_decided_in_this_method": true, "net_moment_μB_per_formula_unit": 1.0, "magnetisation_T": 0.039, "site_moments_μB": {"Cu1": 0.27, "Cu2": 0.38, "Cl2": 0.03, "Cl4": 0.04, "Cl1": 0.04, "Cl6": 0.06, "Cl3": 0.04}, "spin_polarisation_at_fermi_level_percent": -100, "whole_band_gap_of_the_insulating_spin_eV": 3.79, "with_spin_orbit": {"sizes_of_spin_moments_μB": {"Cu": {"from": 0.27, "to": 0.38}}, "net_spin_moment_μB_per_formula_unit": 0.99}, "without_it_on_the_same_k_points": {"sizes_of_spin_moments_μB": {"Cu": {"from": 0.27, "to": 0.38}}, "net_spin_moment_μB_per_formula_unit": 1.0}}, "structure": {"cell": {"a": 7.674, "b": 8.023, "c": 11.109, "alpha": 77.87, "beta": 86.89, "gamma": 63.65}, "sites": [["K", "2i", 0.0141, 0.4107, 0.3123], ["K", "2i", 0.3246, 0.7955, 0.1027], ["Tl", "2i", 0.3193, 0.932, 0.6872], ["Cu", "2i", 0.154, 0.2958, 0.0387], ["Cu", "2i", 0.3385, 0.7075, 0.4616], ["Cl", "2i", 0.0486, 0.72, 0.4125], ["Cl", "2i", 0.0587, 0.805, 0.8836], ["Cl", "2i", 0.2719, 0.182, 0.8707], ["Cl", "2i", 0.3306, 0.9828, 0.3692], ["Cl", "2i", 0.3418, 0.3894, 0.1162], ["Cl", "2i", 0.4171, 0.5057, 0.6468]], "relaxed_in": "r²SCAN+rVV10", "starting_structure": "a calculated one from the Alexandria database"}, "ground_state": {"method": "r²SCAN+rVV10", "program": "dft", "energy_above_hull_meV_per_atom": 47}, "notes_on_the_results": {"notes": ["By their coarse meshes of k-points, the list's energies can be several meV off.", "The runs in the list of orders had another structure, spin state or filling of the orbitals than the ground state, so their energies don't measure the coupling of its spins.", "The polarisation is averaged over about 0.1 eV, and is negative since it favours the minority spin.", "The crystal's relaxation began in space group C2/m with 11 atoms in the primitive cell, and didn't keep that symmetry.", "This is the lowest state found from 26 collinear starts. The list's distances and energies, per Cu, are from rougher runs with fewer k-points, on one structure from earlier in the search, far from the final one. One opposed order ends in a cell of another shape, which differs from this one by a strain of up to 14%, and lies 160 meV per Cu above this state. That isn't a coupling of the spins. The list leaves out further states, from +7.9 up.", "Parallel spins gain 159 meV per Cu by a distortion that changes the crystal's symmetry, to which an opposed order led.", "The ground state's Fermi level lies about 0.2 eV below a gap of about 3.1 eV, with 2 holes between them for every 22 atoms. It is a half-metal, with its gap in the majority spin."]}}